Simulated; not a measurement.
{"formula": "La2Cu3Zn6", "space_group": "P-62m", "property": "optical response and colour of a metal", "method": {"name": "r²SCAN", "program": "dft", "known_error": "In our tests on 21 metals, its reflectance near 633 nm missed the measured one by 4 percentage points in the median, but by 19 to 28 in copper, TiN and AuAl₂, and in an earlier test by 38 in VN."}, "notes": ["The spectrum is that of independent particles, without local fields or spin–orbit coupling. The free electrons' damping isn't calculated, but taken as 0.1 eV. The transitions between bands are smeared by 0.1 eV, and their lifetimes, which would smooth peaks and dips, are left out.", "A reflectance is a flat surface's at normal incidence, and the colour is that of its mirror reflection in daylight. They and ε are means over polarisations. The film is free-standing and has that mean ε, and the sunlight is AM1.5G. The sphere is far smaller than the wavelength, and a value for a range is a mean over photon energy.", "r²SCAN puts the filled d bands of Cu too high, so any transitions from them begin too low, in a true metal by some tenths of an eV. r²SCAN misplaces the f levels of La, so the transitions from or to them are unreliable.", "The lowest plasmon is taken as the first energy at which ε₁ rises through zero with an ε₂ under 2, or under 5 if that zero is sharp. The strongest peak of energy loss can lie far higher. Over 8 eV ε₁ often grazes zero, so the plasmon can be many eV wide, and another zero could have counted. Its energy hasn't been tested against measurement."], "values": {"unscreened_plasma_energy_of_free_electrons_eV": 3.81, "least_unscreened_plasma_energy_over_polarisations_eV": 3.39, "polarisation_of_plasmon_and_onset": "along c", "lowest_plasmon_eV": 12.12, "interband_onset_eV": null, "reflectance_percent": {"450 nm": 57, "550 nm": 63, "633 nm": 69, "650 nm": 70}, "permittivity_at_633_nm": {"ε1": -14, "ε2": 18}, "interband_ε2": {"0.5 eV": 96, "0.75 eV": 60, "1 eV": 47, "1.25 eV": 53, "1.5 eV": 31, "2 eV": 16, "3 eV": 10, "5 eV": 5.0}, "plasmonic_quality_−ε1/ε2_at_633_nm": 0.78, "colour_CIELAB": {"L*": 84, "a*": 0, "b*": 5, "C*": 5}, "sunlight_absorbed_by_an_opaque_piece_percent": 31, "daylight_through_a_10_nm_film_percent": 25, "width_of_hyperbolic_range_eV": 0.0, "absorption_of_a_small_sphere_in_water_um2_per_um3": {"400 to 700 nm": 18, "700 to 1350 nm": 3.3}, "mean_interband_ε2_from_800_to_2500_nm": 55}, "structure": {"cell": {"a": 7.479, "c": 4.148}, "sites": [["La", "2c", "1/3", "2/3", 0], ["Cu", "3g", 0.3817, 0, 0.5], ["Zn", "3f", 0.1942, 0, 0], ["Zn", "3g", 0.726, 0, 0.5]], "relaxed_in": "r²SCAN", "starting_structure": "a calculated one from the Alexandria database"}, "ground_state": {"method": "r²SCAN", "program": "dft", "energy_above_hull_meV_per_atom": 102, "magnetic_order": "none"}, "notes_on_the_results": {"notes": ["The free electrons' plasma energy is 3.81 eV (3.4 across c and 4.5 along c). The plasmon is given for light polarised along c, where the crystal conducts best. With the transitions between bands, the lowest plasmon lies at 12.12 eV, where that polarisation's ε₁ rises through zero and ε₂, with the free electrons' part, is 0.70.", "Up to 8 eV, the mean ε₂ of the transitions between bands has a local peak of 7.9 at 4.2 eV. For light polarised along c, the ε₂ of the transitions between bands is already over 1 at 0.3 eV, the lowest energy that is looked at, so no onset is given. A clear window, in which it stays under 1 just above the plasmon, is looked for only where the plasmon lies under 5 eV.", "At 633 nm, depending on the polarisation, it reflects 73% across c and 63% along c, a contrast of 10 points.", "The absorption of a small sphere of it in water has no strong, clear peak between 0.5 and 5 eV, but rises to 106 μm² per μm³ by 5 eV. The sphere's plasmon needs ε₁ near −3.5 and a small ε₂.", "From 0.93 eV to 1.12 eV, ε₁ is negative for one polarisation and positive for another. But to count as hyperbolic it has to be larger in size than ε₂ in both, and no such range is 0.05 eV wide. Within that stretch it comes nearest at 1.04 eV, where ε is 7.8 + 56i across c and −21 + 41i along c."]}, "run_times": {"this_property": ["r²SCAN single point with independent-particle optics (11 atoms, 396 k-points, 160 bands, k·p interpolation between the k-points): 91 s on 4 vCPUs (AMD EPYC)."]}}